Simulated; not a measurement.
{"formula": "SrPt5Ge3", "space_group": "Cmcm", "property": "relaxed structure and formation energy", "method": {"name": "r²SCAN", "program": "our DFT code", "known_error": "On alloys and other crystals with few anions or none in our tests, it missed measured formation enthalpies by 0.05 eV per atom and volumes by 1.5% on average. Its competing phases and elements may have used any of our builds. Put on one zero, their energies agreed within 0.13 meV per atom in nine of ten, but about one magnetic run in fifty ended in another state."}, "notes": ["A learned potential took the relaxation's first steps, and DFT finished it. No distortion of lower symmetry was looked for, except any that an order of spins or orbitals brings, so the crystal may be unstable against one.", "The values with spin–orbit coupling rest on a further run, with no atom moved. All the others leave it out. In our tests on six compounds, our DFT code and VASP differed by 0.01 eV per atom on average in the coupling's effect on the formation energy.", "The hull is built from a list of measured and predicted phases of these elements, in the same method. Most of those were relaxed by a learned potential and then loosely by DFT, which in a few left the potential's cell as it was.", "In our tests the cohesive energies of 22 transition metals missed by 0.4 eV per atom on average, and a compound carries its elements' errors in proportion.", "The states at the Fermi level are averaged over about 0.1 eV.", "A label such as Pt1 counts that element's sites, in the structure's order.", "The formation energy is relative to fcc Sr (ferromagnetic in r²SCAN, unlike the real metal; the moments lower that metal by about 8 meV per Sr atom), fcc Pt and diamond Ge."], "values": {"formation_energy_eV_per_atom": -0.664, "energy_above_hull_meV_per_atom": 8, "cohesive_energy_eV_per_atom": 5.31, "band_gap_eV": 0.0, "states_at_fermi_level_per_eV_per_atom": 0.35, "unenhanced_sommerfeld_coefficient_mJ_per_K2_per_mol_of_atoms": 0.83, "density_g_per_cm3": 12.79, "volume_Å3_per_atom": 18.48, "magnetic_order": "none", "formation_energy_with_spin_orbit_eV_per_atom": -0.632, "band_gap_with_spin_orbit_eV": 0.0, "states_at_fermi_level_with_spin_orbit_per_eV_per_atom": 0.36, "dimensions_of_bonding": 3, "is_polar": false, "nearest_neighbours_Å": {"Pt–Ge": 2.36, "Sr–Ge": 3.4}, "neighbours": {"Sr": "7 Ge (4 at 3.40, 1 at 3.48 and 2 at 3.58 Å), 10 Pt (4 at 3.52, 4 at 3.58 and 2 at 3.80 Å) and 2 Sr at 3.99 Å", "Pt1": "4 Ge at 2.56 Å, 6 Pt (2 at 2.80 and 4 at 2.81 Å) and 2 Sr at 3.80 Å [2 more Ge at 3.55 Å]", "Pt2": "4 Ge (1 at 2.36, 1 at 2.53 and 2 at 2.74 Å), 5 Pt (1 at 2.80, 2 at 2.95 and 2 at 3.05 Å) and 2 Sr at 3.52 Å", "Pt3": "4 Ge (1 at 2.53 and 3 at 2.55 Å), 5 Pt (1 at 2.72, 2 at 2.81 and 2 at 2.95 Å) and 2 Sr at 3.58 Å", "Ge1": "6 Pt (2 at 2.53 and 4 at 2.55 Å) and 3 Sr (1 at 3.48 and 2 at 3.58 Å) [2 more Pt at 3.55 Å]", "Ge2": "7 Pt at 2.36 to 2.74 Å, 1 Ge at 3.21 Å and 2 Sr at 3.40 Å"}, "lowest_mixture_of_other_formulas": [{"formula": "SrPt3Ge", "space_group": "Cmcm", "share_of_atoms": 0.556, "formation_energy_eV_per_atom": -0.825, "structure_is_by_analogy": true}, {"formula": "PtGe", "space_group": "Pnma", "share_of_atoms": 0.444, "formation_energy_eV_per_atom": -0.471, "structure_is_from": "the Materials Project"}], "energy_above_that_mixture_meV_per_atom": 3}, "structure": {"cell": {"a": 3.99, "b": 12.901, "c": 12.927}, "sites": [["Sr", "4c", 0, 0.1556, 0.25], ["Pt", "4a", 0, 0, 0], ["Pt", "8f", 0, 0.2031, 0.576], ["Pt", "8f", 0, 0.4506, 0.1446], ["Ge", "4c", 0, 0.8861, 0.25], ["Ge", "8f", 0, 0.3826, 0.5409]], "relaxed_in": "r²SCAN", "before_relaxation": {"source": "a calculated one from the Alexandria database", "space_group": "Cmcm", "cell": {"a": 4.031, "b": 13.02, "c": 13.026}, "sites": [["Sr", "4c", 0, 0.1564, 0.25], ["Pt", "4a", 0, 0, 0], ["Pt", "8f", 0, 0.2027, 0.576], ["Pt", "8f", 0, 0.4507, 0.1446], ["Ge", "4c", 0, 0.8877, 0.25], ["Ge", "8f", 0, 0.3824, 0.541]]}}, "notes_on_the_results": {"notes": ["The crystal lies 8 meV per atom above another structure of this formula, one built by analogy with a form of CePt₅Ge₃, in space group Pnma. That structure has a formation energy of −0.673 eV per atom and 17.4 Å³ per atom, and is listed with 36 atoms in its primitive cell. On its own mesh of k-points, that structure's gap is zero in r²SCAN.", "The relaxed crystal is itself among the listed phases, one from Alexandria.", "No lower state came from starting with parallel spins."]}, "run_times": {"relaxation_and_ground_state": ["The learned potential PET-MAD, first guess at the structure, which DFT may not use (18 atoms): 16 s on 4 vCPUs (Intel Xeon).", "Our DFT code, r²SCAN single point (18 atoms, 40 k-points, spin-polarised): 28 s on 16 vCPUs (Intel Xeon).", "Our DFT code, r²SCAN single point, 4 runs (18 atoms): from 12 s (96 k-points, light settings) to 73 s (324 k-points) on 4 vCPUs, summing to 3.1 min.", "Our DFT code, r²SCAN relaxation (18 atoms, 180 k-points, 7 steps): 5 s on one H100 GPU.", "Our DFT code, r²SCAN single point with band energies (18 atoms, 180 k-points, bands at 124 k-points): 19 s on 16 vCPUs (AMD EPYC).", "Our DFT code, r²SCAN single point with density of states (18 atoms, 96 k-points, 768-point k-mesh for the density of states): 4 s on one H100 GPU.", "Our DFT code, r²SCAN+SOC single point with density of states (18 atoms, 96 k-points, 768-point k-mesh for the density of states): 75 s on 16 vCPUs (AMD EPYC).", "Together these used 46 vCPU-minutes and 9 s of an H100."]}}